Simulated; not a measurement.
{"formula": "ZnCr2Se4", "space_group": "Fd-3m", "property": "lattice thermal conductivity", "of": {"temperature_K": 300}, "method": {"name": "the phonons' Boltzmann equation with three-phonon, four-phonon and isotope scattering but none by spins, and wave-like tunnelling between branches, on forces from r²SCAN", "program": "The DFT code, phono3py 4.13 and FourPhonon 1.3, with our own scripts for the force constants", "known_error": "In our test of r²SCAN near 300 K on 44 crystals that are bonded in three dimensions, it lay typically 13% above single crystals' measured values and 50% above polycrystals', and one in ten was off by a factor of 2. None of those was a metal or a magnet, or held hydrogen."}, "notes": ["The crystal is taken as perfectly ordered, and any mixing of its elements on one kind of site, as in a solid solution, would usually lower the conductivity, and greatly if their masses differ widely.", "The conductivity is a mean over directions, for the perfect lattice as it is at 0 K, whether or not that survives to this temperature.", "The force constants were fitted to the forces in 44 randomly displaced supercells, with Born charges found by perturbation theory with PBEsol+U, on the crystal as relaxed in that, with a U of 2.8 eV on Cr.", "The forces are those of the ferromagnetic state that was calculated, at 0 K. Heat that the spins carry is left out, and so is their scattering of phonons. That scattering would lower the lattice's part, above all where the spins are disordered. In our test at 300 K, MnF₂, MnO and MnTe, and NiO and Fe₂O₃ with a U, came out at 0.7 to 1.4 times their measured conductivities, but Cr₂O₃ at 3.4 times.", "The strongest bonds set the cubic forces' share, which says little of a loosely held atom.", "The carriers' medians are weighted by the heat that each mode carries, and that of the free path needn't be the product of the other two. These medians follow whichever modes still carry the heat, so more scattering can raise them.", "Branches are counted from the lowest at each wavevector.", "The phonons' mesh has 729 wavevectors, and a listed mode's share of the heat is that of all its equivalent wavevectors together. The modes nearest Γ also stand for the longer waves that the mesh misses, so their shares, and those of the lowest frequencies, depend on the mesh.", "Tunnelling between branches is in the conductivity, and is left out of the shares of the heat and of the medians.", "The grains' walls are taken to scatter every phonon.", "The heat capacity and the diffusivity too are the vibrations' alone.", "Wavevectors q are in the reciprocal axes of the conventional cell.", "The remaining notes are on the crystal's structure and ground state.", "r²SCAN can choose the wrong magnetic order, or give one to a crystal that really has none."], "caution": "The crystal's structure or ground state is in some doubt; see the notes after the results.", "values": {"conductivity_W_per_m_K": 13, "isotopically_pure_conductivity_W_per_m_K": 13, "conductivity_in_100_nm_grains_W_per_m_K": 5.7, "frequency_below_which_heat_is_carried_in_100_nm_grains_cm-1": {"50%": 66, "90%": 140}, "percent_of_heat_by_the_lowest_three_branches_in_100_nm_grains": 67, "lattice_thermal_diffusivity_mm2_per_s": 6.9, "isochoric_heat_capacity_MJ_per_m3_K": 1.85, "heat_carriers": {"median_free_path_nm": 130, "median_speed_km_per_s": 2.5, "median_lifetime_ps": 39, "percent_of_heat_capacity_that_carries_half_the_heat": 0.92}, "frequency_below_which_heat_is_carried_cm-1": {"50%": 48, "90%": 114}, "percent_of_heat_by_frequency_cm-1": {"0 to 20": 16, "20 to 40": 23, "40 to 60": 26, "60 to 80": 16, "80 to 100": 7, "100 to 120": 3, "120 to 140": 3, "over 140": 5}, "percent_of_heat_by_branch": {"1": 26, "2": 32, "3": 25, "4": 2, "5": 2, "6": 1, "7 to 42": 12}, "modes_that_carry_the_most_heat": [{"branch": 3, "at": "q = (1/9, 1/9, 1/9)", "equivalent_wavevectors": 8, "frequency_cm-1": 31, "speed_km_per_s": 5.0, "lifetime_ps": 130, "percent_of_heat": 7.1}, {"branch": 1, "at": "q = (1/9, 1/9, 1/9)", "equivalent_wavevectors": 8, "frequency_cm-1": 15, "speed_km_per_s": 2.4, "lifetime_ps": 310, "percent_of_heat": 4.2}, {"branch": 2, "at": "q = (1/9, 1/9, 1/9)", "equivalent_wavevectors": 8, "frequency_cm-1": 15, "speed_km_per_s": 2.4, "lifetime_ps": 310, "percent_of_heat": 4.2}, {"branch": 1, "at": "q = (2/9, 0, 0)", "equivalent_wavevectors": 6, "frequency_cm-1": 20, "speed_km_per_s": 2.8, "lifetime_ps": 320, "percent_of_heat": 3.9}, {"branch": 2, "at": "q = (2/9, 0, 0)", "equivalent_wavevectors": 6, "frequency_cm-1": 20, "speed_km_per_s": 2.8, "lifetime_ps": 320, "percent_of_heat": 3.9}, {"branch": 3, "at": "q = (1/3, 1/9, 1/9)", "equivalent_wavevectors": 24, "frequency_cm-1": 55, "speed_km_per_s": 4.5, "lifetime_ps": 39, "percent_of_heat": 3.8}, {"branch": 2, "at": "q = (1/3, 1/9, 1/9)", "equivalent_wavevectors": 24, "frequency_cm-1": 31, "speed_km_per_s": 2.5, "lifetime_ps": 97, "percent_of_heat": 3.0}, {"branch": 3, "at": "q = (2/9, 0, 0)", "equivalent_wavevectors": 6, "frequency_cm-1": 32, "speed_km_per_s": 4.5, "lifetime_ps": 86, "percent_of_heat": 2.8}], "heat_capacity_weighted_anharmonic_linewidth_percent_of_frequency": 0.68, "cubic_forces_at_classical_thermal_displacements_percent_of_harmonic": 17, "four_phonon_percent_of_heat_carrying_phonons_scattering": 5, "tunnelling_percent_of_conductivity": 2}, "measured": ["The measured thermal conductivity of the lattice is 3.1 W/(m K), over 90% dense, at room temperature, by the comparison method, on a polycrystal (Snyder et al., 2000).", "Defects scatter too, so a real sample's value tends to lie below a perfect crystal's.", "Measured: thermal conductivity 3.1 W/(m K) (spinel, polycrystal, 298 K, hot-pressed, >90% dense, comparison method).", "Measured: thermal conductivity 3.1 W/(m K) (spinel, polycrystal, 298 K, hot-pressed, over 90% dense, comparison method)."], "structure": {"origin_choice": 2, "cell": {"a": 10.536}, "sites": [["Zn", "8a", 0.125, 0.125, 0.125], ["Cr", "16d", 0.5, 0.5, 0.5], ["Se", "32e", 0.2594, 0.2594, 0.2594]], "relaxed_in": "r²SCAN", "starting_structure": "a calculated one from the Materials Project"}, "ground_state": {"method": "r²SCAN", "program": "dft", "energy_above_hull_meV_per_atom": 0, "magnetic_order": "ferromagnetic"}, "notes_on_the_results": {"notes": ["The conductivity would be 6% higher without four-phonon scattering, and 1% lower in the relaxation-time approximation.", "Our own correction for the longest sound waves, which phono3py's mesh samples poorly, gives 13% of the conductivity.", "Tunnelling isn't calculated again for the mean values without four-phonon scattering, with one isotope of each element and in grains, but is held at 0.25 W/(m K).", "By the fitted force constants, the lowest optical mode at Γ is 98 cm⁻¹, with 47% of its kinetic energy on Se, 39% on Zn and 14% on Cr; and the lowest mode of the waves that double the cell, at L, is 55 cm⁻¹, moving the atoms mostly across the wavevector, with 69% of its kinetic energy on Se and 23% on Cr.", "A separate calculation of its harmonic spectrum, by frozen waves, found no imaginary mode at its own wavevectors.", "The remaining notes are on the crystal's structure and ground state.", "The gap depends on the magnetic order: on the k-points of the final runs in r²SCAN, an order with opposed spins at +9.0 meV per Cr has a gap about 0.4 eV wider than the given order's.", "Without a U, the gap in r²SCAN of a compound with moments on an open d shell can be several times too narrow."]}, "run_times": {"this_property": ["Drawing of randomly displaced supercells: 1 s on 4 vCPUs (AMD EPYC).", "r²SCAN single point, 48 runs (spin-polarised): from 25 s (42 atoms, 9 k-points) to 89 s (70 atoms, 12 k-points) on 16 vCPUs (AMD EPYC), summing to 41 min.", "PBEsol+U single point, 14 runs (14 atoms, spin-polarised): from 5 s (16 k-points, light settings) to 18 s (3×3×3 k-mesh) on 4 vCPUs (AMD EPYC), summing to 2.3 min.", "PBEsol+U search for the lowest filling of the orbitals, 2 runs (14 atoms, 2×2×2 k-mesh, spin-polarised, light settings): 5 to 6 s each on 4 vCPUs (AMD EPYC).", "PBEsol+U relaxation (14 atoms, 4×4×4 k-mesh, spin-polarised, 5 steps): 16 s on 4 vCPUs (AMD EPYC).", "PBEsol+U single point with band energies, 3 runs (14 atoms, 5×5×5 k-mesh, spin-polarised): from 14 s (bands at 7 k-points) to 21 s (bands at 19 k-points) on 4 vCPUs (AMD EPYC), summing to 53 s.", "PBEsol+U DFPT permittivity and Born charges with their ground state (14 atoms, 5×5×5 k-mesh, 10×10×10 k-mesh for the field's response in a reduced basis, spin-polarised): 4.5 min on 32 vCPUs (AMD EPYC).", "phono3py and FourPhonon, phonon Boltzmann transport with three-phonon scattering and randomly sampled four-phonon processes, after a fit of force constants to given forces (14 atoms, 729 three-phonon q-points): 1.9 min on 16 vCPUs (AMD EPYC).", "Together these used 14 vCPU-hours."]}}